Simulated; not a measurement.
{"formula": "Cr2O3", "space_group": "R-3c", "property": "dielectric response", "method": {"name": "PBEsol+U (U = 2.8 eV on Cr) perturbation theory, at 0 K, in its magnetic order", "program": "dft", "known_error": "In our tests of PBEsol on magnetic insulators, nearly all with a U, the electronic permittivity was typically 17% above the measured one (17 crystals, whose mean errors ran from 5 to 40%), and the static one typically 15% off, mostly too high, and at worst by about 43% (19, many measured at room temperature)."}, "notes": ["The indices and the reflectance, at normal incidence, hold well below the gap and above the vibrations, and the polarisability is by Clausius and Mossotti's relation. A single permittivity is a mean over directions, and the single index and the reflectance follow from the mean electronic permittivity. The principal indices are listed lowest first, and the birefringence is their spread.", "Tensors have x along a and y in the plane of a and b, and a Born tensor is that of the atom at its site's listed position, with a row for each direction of the field.", "The listed frequencies are harmonic, at Γ and transverse, with each degenerate set given once. Stability away from Γ wasn't calculated.", "The remaining notes are on the crystal's structure and ground state.", "In our tests on oxides, the gap in r²SCAN with a U missed measured ones by 0.5 eV on average, and was about as often too wide as too narrow.", "r²SCAN+U can choose the wrong magnetic order, or give one to a crystal that really has none."], "structure": {"cell": {"a": 4.966, "c": 13.635}, "sites": [["Cr", "12c", 0, 0, 0.1525], ["O", "18e", 0.3057, 0, 0.25]], "relaxed_in": "r²SCAN+U (U = 1 eV on Cr)", "starting_structure": "a measured one from the Crystallography Open Database"}, "values": {"static_permittivity": 11.2, "electronic_permittivity": 6.67, "ionic_permittivity": 4.51, "refractive_index": 2.58, "principal_refractive_indices": [2.558, 2.558, 2.628], "birefringence": 0.07, "reflectance_below_the_gap": 0.195, "electronic_polarisability_Å3_per_formula_unit": 7.53, "static_permittivity_tensor": [[10.6, 0, 0], [0, 10.6, 0], [0, 0, 12.4]], "electronic_permittivity_tensor": [[6.55, 0, 0], [0, 6.55, 0], [0, 0, 6.91]], "born_charges_e": [{"site": "Cr", "mean": 3.06, "tensor": [[3.0, 0.26, 0], [-0.26, 3.0, 0], [0, 0, 3.17]]}, {"site": "O", "mean": -2.04, "tensor": [[-2.35, 0, 0], [0, -1.66, 0.82], [0, 0.96, -2.12]]}], "infrared_active_frequencies_cm-1": [299, 403, 435, 530, 532, 609], "permittivity_that_each_adds": [0.03, 0.33, 0.0, 1.51, 2.01, 0.64], "other_optical_frequencies_cm-1": [257, 292, 294, 346, 394, 421, 450, 513, 532, 594, 607, 658], "highest_polar_longitudinal_frequency_cm-1": 710}, "measured": ["The measured static permittivity is 12.83, a mean over directions (quoted by Petousis et al., Scientific Data, 2017).", "The measured electronic permittivity is 5.97, along c, by spectroscopy (quoted by Wang et al., Surface Science, 2012).", "The measured electronic permittivity is 5.73, in the basal plane, by spectroscopy (quoted by Wang et al., Surface Science, 2012).", "A static permittivity can change greatly with temperature where a phonon is soft.", "Measured: electronic permittivity 6.5 (from n squared).", "Measured: electronic permittivity 6.5 (square of refractive index).", "Measured: refractive index 2.551 (at 589 nm, 298 K).", "Measured: refractive index 2.5 (at 671 nm).", "Measured: refractive index 2.5 (eskolaite, approximate value).", "Measured: static permittivity 13.3.", "Measured: static permittivity 12 (corundum, at about 2 MHz).", "Measured: static permittivity 12."], "ground_state": {"method": "r²SCAN+U", "program": "dft", "energy_above_hull_meV_per_atom": 0, "magnetic_order": "antiferromagnetic"}, "notes_on_the_results": {"notes": ["Perturbation theory here doesn't take r²SCAN+U with spin, so the crystal was relaxed again in PBEsol+U, with a U of 2.8 eV on Cr. These results are for that crystal, and the structure that is given is the one from which it began. The new cell is 0.6% smaller, and its gap on the k-mesh is 2.66 eV.", "Of the 4.51 that the ions add to the mean permittivity, 2.01 comes from the vibration at 532 cm⁻¹ (kinetic energy 80% O and 20% Cr), 1.51 from that at 530 cm⁻¹ (82% O and 18% Cr) and 0.64 from that at 609 cm⁻¹ (89% O and 11% Cr). The lowest vibration that adds 0.1 or more is at 403 cm⁻¹ (87% O and 13% Cr), and adds 0.33. The polar vibrations' mean frequency, weighted by what each adds and taken over inverse squares, is 526 cm⁻¹.", "The lowest optical vibration's kinetic energy is 94% Cr, and the highest one's 100% O.", "The structure's symmetry forbids piezoelectricity."]}, "run_times": {"this_property": ["PBEsol+U single point, 2 runs (10 atoms, spin-polarised): 13 s (98 k-points) and 21 s (432 k-points) on 4 vCPUs (Intel Xeon).", "PBEsol+U relaxation (10 atoms, 98 k-points, spin-polarised, 5 steps): 22 s on 4 vCPUs (Intel Xeon).", "PBEsol+U single point with band energies, 3 runs (10 atoms, 432 k-points, spin-polarised): from 27 s (bands at 31 k-points) to 89 s (bands at 92 k-points) on 4 vCPUs (Intel Xeon), summing to 2.6 min.", "PBEsol+U DFPT Γ-point phonons, permittivity and Born charges with their ground state (10 atoms, 196 k-points, spin-polarised): 8.1 min on 16 vCPUs (Intel Xeon).", "Together these used 2.4 vCPU-hours."]}}